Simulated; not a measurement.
{"material": "amorphous Ga₀.₆Ba₀.₄O₁.₃ on 4H-SiC", "family": "amorphous insulators on GaN and silicon carbide", "design": {"channel": "4H-SiC", "host": "Ga", "guest": "Ba", "share": 0.4, "nitrogen": 0}, "what": "one periodic stack of amorphous Ga₀.₆Ba₀.₄O₁.₃ and 4H-SiC(0001), with two interfaces", "formula": "Ba17Ga26C120H24O68Si120", "method": "Quenched from the melt with the learned potential PET-MAD, and partly relaxed in r²SCAN with the channel's inner planes held. The barriers use this stack's line-up, HSE06 edges for the channel, and dielectric-dependent PBE0 edges for the vibrating glass. The channel is two mirrored halves, whose backs are capped with hydrogen and face each other across a gap.", "check_against_measurements": {"summary": "Barriers for holes were compared with 18 photoemission values from three groups, mostly of simple oxides on GaN. A change of insulator within one group's values was 0.63 eV off, against 1.03 eV for predicting no change, but among the metal oxides alone it was hardly better than predicting no change. Barriers for electrons failed the same check (1.6 eV off, no better than no change), and oxynitrides, the interface's own dipole and the other properties are unchecked.", "properties": {"barrier for holes": {"bar": "missed, with an error in a change of 0.63 eV, where 0.5 was allowed and predicting no change gives 1.03", "least_change_taken_as_resolved": "0.65 eV"}}, "failed": {"barrier for electrons": "an error in a change of 1.63 eV, against a bar of 0.50 and 1.60 for predicting no change"}}, "known_limit": "Against 12 measured cases on GaN and SiC, ten of this method's conduction edges were within about 0.8 eV, as often high as low. MgO's was about 3 eV too low, and that of an oxide of Al and Ti 1.5 eV too high. So a change in the barrier for electrons between insulators was no better than predicting none.", "caveats": ["By our own rule, a cell is partly crystallised if its cations' strongest Bragg peak is over half a perfect crystal's. Glassy ones have 0.15 to 0.4 of it, and some lie between.", "The hybrid's gaps of these glasses can miss those of real films by about 2 eV either way. Silica's is 9.9 eV against a measured 8.9 (Afanas'ev and Stesmans, 2000), and MgO's barriers on GaN are 2.3 eV for holes and 0.1 for electrons, against a measured 1.2 and 2.8 (Supardan and colleagues, 2019)."], "quench_ps": 13.8, "partly_crystallised": false, "strongest_bragg_peak_of_the_cations": 0.184, "barriers_ev": {"electrons": -0.202, "holes": 2.244}, "r2scan_gap_at_one_k_point_ev": 2.122, "largest_force_left_ev_angstrom": 0.08, "structure_from_learned_potential": {"lattice_angstrom": [[9.228, 5.328, 0.0], [-9.228, 5.328, 0.0], [0.0, 0.0, 48.161]], "sites_fractional": [["Si", 0.9995, 0.5009, 0.5678], ["Si", 0.1652, 0.8374, 0.5684], ["Si", 0.0064, 0.0067, 0.5684], ["Si", 0.17, 0.3377, 0.5686], ["Si", 0.3344, 0.6729, 0.5685], ["Si", 0.3372, 0.1737, 0.5689], ["Si", 0.5023, 0.5074, 0.5686], ["Si", 0.672, 0.8408, 0.5703], ["Si", 0.5019, 0.0042, 0.5697], ["Si", 0.6652, 0.3367, 0.5691], ["Si", 0.8361, 0.6689, 0.5699], ["Si", 0.8378, 0.1698, 0.5704], ["C", 0.166, 0.6695, 0.5556], ["C", 0.3357, 0.0051, 0.5561], ["C", 0.1711, 0.1718, 0.5556], ["C", 0.3347, 0.5054, 0.556], ["C", 0.5037, 0.8383, 0.5563], ["C", 0.5021, 0.3388, 0.5557], ["C", 0.6704, 0.6727, 0.5567], ["C", 0.8377, 0.0052, 0.5563], ["C", 0.67, 0.1707, 0.5575], ["C", 0.8326, 0.5012, 0.5558], ["C", 0.9997, 0.8369, 0.556], ["C", 0.0018, 0.3348, 0.5559], ["Si", 0.1665, 0.6671, 0.5166], ["Si", 0.3338, 0.0009, 0.517], ["Si", 0.1674, 0.1674, 0.5166], ["Si", 0.3335, 0.501, 0.5168], ["Si", 0.5008, 0.8342, 0.5171], ["Si", 0.5004, 0.3342, 0.5167], ["Si", 0.6675, 0.668, 0.5172], ["Si", 0.8338, 0.0008, 0.517], ["Si", 0.6673, 0.1672, 0.5173], ["Si", 0.8328, 0.5001, 0.5167], ["Si", 0.9995, 0.8337, 0.5168], ["Si", 1.0, 0.333, 0.5167], ["C", 0.1667, 0.5, 0.5038], ["C", 0.3333, 0.8333, 0.5038], ["C", 0.1667, 1.0, 0.5038], ["C", 0.3333, 0.3333, 0.5038], ["C", 0.5, 0.6667, 0.5038], ["C", 0.5, 0.1667, 0.5038], ["C", 0.6667, 0.5, 0.5038], ["C", 0.8333, 0.8333, 0.5038], ["C", 0.6667, 1.0, 0.5038], ["C", 0.8333, 0.3333, 0.5038], ["C", 0.0, 0.6667, 0.5038], ["C", 0.0, 0.1667, 0.5038], ["Si", 0.1667, 0.5, 0.4645], ["Si", 0.3333, 0.8333, 0.4645], ["Si", 0.1667, 1.0, 0.4645], ["Si", 0.3333, 0.3333, 0.4645], ["Si", 0.5, 0.6667, 0.4645], ["Si", 0.5, 0.1667, 0.4645], ["Si", 0.6667, 0.5, 0.4645], ["Si", 0.8333, 0.8333, 0.4645], ["Si", 0.6667, 1.0, 0.4645], ["Si", 0.8333, 0.3333, 0.4645], ["Si", 0.0, 0.6667, 0.4645], ["Si", 0.0, 0.1667, 0.4645], ["C", 0.1667, 0.6667, 0.4514], ["C", 0.3333, 0.0, 0.4514], ["C", 0.1667, 0.1667, 0.4514], ["C", 0.3333, 0.5, 0.4514], ["C", 0.5, 0.8333, 0.4514], ["C", 0.5, 0.3333, 0.4514], ["C", 0.6667, 0.6667, 0.4514], ["C", 0.8333, 0.0, 0.4514], ["C", 0.6667, 0.1667, 0.4514], ["C", 0.8333, 0.5, 0.4514], ["C", 0.0, 0.8333, 0.4514], ["C", 0.0, 0.3333, 0.4514], ["Si", 0.1667, 0.6667, 0.4122], ["Si", 0.3333, 0.0, 0.4122], ["Si", 0.1667, 0.1667, 0.4122], ["Si", 0.3333, 0.5, 0.4122], ["Si", 0.5, 0.8333, 0.4122], ["Si", 0.5, 0.3333, 0.4122], ["Si", 0.6667, 0.6667, 0.4122], ["Si", 0.8333, 0.0, 0.4122], ["Si", 0.6667, 0.1667, 0.4122], ["Si", 0.8333, 0.5, 0.4122], ["Si", 0.0, 0.8333, 0.4122], ["Si", 0.0, 0.3333, 0.4122], ["C", 1.0, 0.5, 0.3992], ["C", 0.1667, 0.8333, 0.3992], ["C", 0.0, 0.0, 0.3992], ["C", 0.1667, 0.3333, 0.3992], ["C", 0.3333, 0.6667, 0.3992], ["C", 0.3333, 0.1667, 0.3992], ["C", 0.5, 0.5, 0.3992], ["C", 0.6667, 0.8333, 0.3992], ["C", 0.5, 1.0, 0.3992], ["C", 0.6667, 0.3333, 0.3992], ["C", 0.8333, 0.6667, 0.3992], ["C", 0.8333, 0.1667, 0.3992], ["Si", 1.0, 0.5, 0.3599], ["Si", 0.1667, 0.8333, 0.3599], ["Si", 0.0, 0.0, 0.3599], ["Si", 0.1667, 0.3333, 0.3599], ["Si", 0.3333, 0.6667, 0.3599], ["Si", 0.3333, 0.1667, 0.3599], ["Si", 0.5, 0.5, 0.3599], ["Si", 0.6667, 0.8333, 0.3599], ["Si", 0.5, 1.0, 0.3599], ["Si", 0.6667, 0.3333, 0.3599], ["Si", 0.8333, 0.6667, 0.3599], ["Si", 0.8333, 0.1667, 0.3599], ["C", 0.1667, 0.6667, 0.3468], ["C", 0.3333, 0.0, 0.3468], ["C", 0.1667, 0.1667, 0.3468], ["C", 0.3333, 0.5, 0.3468], ["C", 0.5, 0.8333, 0.3468], ["C", 0.5, 0.3333, 0.3468], ["C", 0.6667, 0.6667, 0.3468], ["C", 0.8333, 0.0, 0.3468], ["C", 0.6667, 0.1667, 0.3468], ["C", 0.8333, 0.5, 0.3468], ["C", 0.0, 0.8333, 0.3468], ["C", 0.0, 0.3333, 0.3468], ["H", 0.1667, 0.6667, 0.3246], ["H", 0.3333, 0.0, 0.3246], ["H", 0.1667, 0.1667, 0.3246], ["H", 0.3333, 0.5, 0.3246], ["H", 0.5, 0.8333, 0.3246], ["H", 0.5, 0.3333, 0.3246], ["H", 0.6667, 0.6667, 0.3246], ["H", 0.8333, 0.0, 0.3246], ["H", 0.6667, 0.1667, 0.3246], ["H", 0.8333, 0.5, 0.3246], ["H", 0.0, 0.8333, 0.3246], ["H", 0.0, 0.3333, 0.3246], ["Si", 0.9977, 0.5025, 0.0018], ["Si", 0.1622, 0.8321, 0.9996], ["Si", 0.9971, 0.9993, 0.9989], ["Si", 0.1632, 0.3313, 0.0011], ["Si", 0.3301, 0.6667, 0.9994], ["Si", 0.3314, 0.1666, 0.9993], ["Si", 0.4963, 0.4987, 0.9996], ["Si", 0.6647, 0.8341, 0.9979], ["Si", 0.4945, 0.9966, 0.9995], ["Si", 0.6637, 0.3321, 0.0015], ["Si", 0.8278, 0.6636, 0.9991], ["Si", 0.831, 0.1675, 0.9997], ["C", 0.1658, 0.6682, 0.0136], ["C", 0.3301, 0.9994, 0.0127], ["C", 0.1643, 0.1654, 0.013], ["C", 0.3304, 0.4997, 0.0123], ["C", 0.4979, 0.8321, 0.0124], ["C", 0.4966, 0.3329, 0.0134], ["C", 0.6632, 0.6667, 0.0122], ["C", 0.8311, 0.0001, 0.012], ["C", 0.6628, 0.1634, 0.0127], ["C", 0.8303, 0.5002, 0.0139], ["C", 0.9952, 0.8314, 0.012], ["C", 0.9977, 0.3332, 0.0135], ["Si", 0.167, 0.6674, 0.0524], ["Si", 0.3328, 0.9999, 0.052], ["Si", 0.1662, 0.1662, 0.0522], ["Si", 0.3331, 0.5002, 0.0521], ["Si", 0.4998, 0.8331, 0.0518], ["Si", 0.4992, 0.3333, 0.0523], ["Si", 0.6662, 0.6669, 0.0517], ["Si", 0.8328, 0.9998, 0.0517], ["Si", 0.6658, 0.1656, 0.0522], ["Si", 0.8328, 0.5005, 0.0526], ["Si", 0.999, 0.8329, 0.0517], ["Si", 0.9995, 0.3329, 0.0526], ["C", 0.1667, 0.5, 0.0652], ["C", 0.3333, 0.8333, 0.0652], ["C", 0.1667, 1.0, 0.0652], ["C", 0.3333, 0.3333, 0.0652], ["C", 0.5, 0.6667, 0.0652], ["C", 0.5, 0.1667, 0.0652], ["C", 0.6667, 0.5, 0.0652], ["C", 0.8333, 0.8333, 0.0652], ["C", 0.6667, 1.0, 0.0652], ["C", 0.8333, 0.3333, 0.0652], ["C", 0.0, 0.6667, 0.0652], ["C", 0.0, 0.1667, 0.0652], ["Si", 0.1667, 0.5, 0.1046], ["Si", 0.3333, 0.8333, 0.1046], ["Si", 0.1667, 1.0, 0.1046], ["Si", 0.3333, 0.3333, 0.1046], ["Si", 0.5, 0.6667, 0.1046], ["Si", 0.5, 0.1667, 0.1046], ["Si", 0.6667, 0.5, 0.1046], ["Si", 0.8333, 0.8333, 0.1046], ["Si", 0.6667, 1.0, 0.1046], ["Si", 0.8333, 0.3333, 0.1046], ["Si", 0.0, 0.6667, 0.1046], ["Si", 0.0, 0.1667, 0.1046], ["C", 0.1667, 0.6667, 0.1177], ["C", 0.3333, 0.0, 0.1177], ["C", 0.1667, 0.1667, 0.1177], ["C", 0.3333, 0.5, 0.1177], ["C", 0.5, 0.8333, 0.1177], ["C", 0.5, 0.3333, 0.1177], ["C", 0.6667, 0.6667, 0.1177], ["C", 0.8333, 0.0, 0.1177], ["C", 0.6667, 0.1667, 0.1177], ["C", 0.8333, 0.5, 0.1177], ["C", 0.0, 0.8333, 0.1177], ["C", 0.0, 0.3333, 0.1177], ["Si", 0.1667, 0.6667, 0.1569], ["Si", 0.3333, 0.0, 0.1569], ["Si", 0.1667, 0.1667, 0.1569], ["Si", 0.3333, 0.5, 0.1569], ["Si", 0.5, 0.8333, 0.1569], ["Si", 0.5, 0.3333, 0.1569], ["Si", 0.6667, 0.6667, 0.1569], ["Si", 0.8333, 0.0, 0.1569], ["Si", 0.6667, 0.1667, 0.1569], ["Si", 0.8333, 0.5, 0.1569], ["Si", 0.0, 0.8333, 0.1569], ["Si", 0.0, 0.3333, 0.1569], ["C", 1.0, 0.5, 0.1698], ["C", 0.1667, 0.8333, 0.1698], ["C", 0.0, 0.0, 0.1698], ["C", 0.1667, 0.3333, 0.1698], ["C", 0.3333, 0.6667, 0.1698], ["C", 0.3333, 0.1667, 0.1698], ["C", 0.5, 0.5, 0.1698], ["C", 0.6667, 0.8333, 0.1698], ["C", 0.5, 1.0, 0.1698], ["C", 0.6667, 0.3333, 0.1698], ["C", 0.8333, 0.6667, 0.1698], ["C", 0.8333, 0.1667, 0.1698], ["Si", 1.0, 0.5, 0.2091], ["Si", 0.1667, 0.8333, 0.2091], ["Si", 0.0, 0.0, 0.2091], ["Si", 0.1667, 0.3333, 0.2091], ["Si", 0.3333, 0.6667, 0.2091], ["Si", 0.3333, 0.1667, 0.2091], ["Si", 0.5, 0.5, 0.2091], ["Si", 0.6667, 0.8333, 0.2091], ["Si", 0.5, 1.0, 0.2091], ["Si", 0.6667, 0.3333, 0.2091], ["Si", 0.8333, 0.6667, 0.2091], ["Si", 0.8333, 0.1667, 0.2091], ["C", 0.1667, 0.6667, 0.2222], ["C", 0.3333, 0.0, 0.2222], ["C", 0.1667, 0.1667, 0.2222], ["C", 0.3333, 0.5, 0.2222], ["C", 0.5, 0.8333, 0.2222], ["C", 0.5, 0.3333, 0.2222], ["C", 0.6667, 0.6667, 0.2222], ["C", 0.8333, 0.0, 0.2222], ["C", 0.6667, 0.1667, 0.2222], ["C", 0.8333, 0.5, 0.2222], ["C", 0.0, 0.8333, 0.2222], ["C", 0.0, 0.3333, 0.2222], ["H", 0.1667, 0.6667, 0.2444], ["H", 0.3333, 0.0, 0.2444], ["H", 0.1667, 0.1667, 0.2444], ["H", 0.3333, 0.5, 0.2444], ["H", 0.5, 0.8333, 0.2444], ["H", 0.5, 0.3333, 0.2444], ["H", 0.6667, 0.6667, 0.2444], ["H", 0.8333, 0.0, 0.2444], ["H", 0.6667, 0.1667, 0.2444], ["H", 0.8333, 0.5, 0.2444], ["H", 0.0, 0.8333, 0.2444], ["H", 0.0, 0.3333, 0.2444], ["Ga", 0.8575, 0.5047, 0.832], ["Ba", 0.4953, 0.3222, 0.7989], ["O", 0.8276, 0.8804, 0.653], ["O", 0.0272, 0.1937, 0.6451], ["O", 0.6656, 0.8395, 0.9645], ["O", 0.0063, 0.7099, 0.6563], ["O", 0.8304, 0.1162, 0.7711], ["O", 0.3333, 0.6881, 0.6023], ["Ga", 0.0152, 0.2243, 0.6835], ["O", 0.8154, 0.0976, 0.685], ["O", 0.9164, 0.6016, 0.8656], ["Ba", 0.6393, 0.1692, 0.9281], ["O", 0.7475, 0.5916, 0.8175], ["Ga", 0.8588, 0.0011, 0.6226], ["O", 0.4092, 0.3209, 0.8498], ["O", 0.2203, 0.4543, 0.8598], ["Ba", 0.2724, 0.0951, 0.8761], ["O", 0.8804, 0.97, 0.7258], ["O", 0.0722, 0.4642, 0.756], ["Ga", 0.7466, 0.6311, 0.78], ["O", 0.1531, 0.3239, 0.966], ["Ga", 0.9987, 0.3472, 0.9513], ["Ga", 0.1886, 0.1801, 0.6264], ["Ga", 0.2409, 0.3242, 0.8381], ["O", 0.1811, 0.2048, 0.9127], ["O", 0.0145, 0.3834, 0.7002], ["O", 0.4813, 0.986, 0.9652], ["Ba", 0.7685, 0.2482, 0.7312], ["O", 0.1659, 0.8408, 0.6019], ["O", 0.7936, 0.7177, 0.6954], ["Ba", 0.9402, 0.8784, 0.8309], ["O", 0.8142, 0.6466, 0.9651], ["O", 0.5756, 0.8499, 0.7552], ["O", 0.1624, 0.8252, 0.9656], ["O", 0.4826, 0.1462, 0.758], ["O", 0.2351, 0.9841, 0.7031], ["O", 0.2885, 0.8089, 0.9118], ["O", 0.6887, 0.8601, 0.6041], ["Ga", 0.3197, 0.8277, 0.9486], ["Ga", 0.0273, 0.3596, 0.6258], ["Ba", 0.6098, 0.1122, 0.656], ["O", 0.345, 0.6257, 0.7253], ["O", 0.6003, 0.6918, 0.9086], ["Ga", 0.1821, 0.8776, 0.6682], ["O", 0.1668, 0.3346, 0.6028], ["Ba", 0.9632, 0.2239, 0.88], ["O", 0.6851, 0.5135, 0.6472], ["O", 0.3449, 0.1974, 0.6031], ["O", 0.8448, 0.6562, 0.6034], ["O", 0.0286, 0.4147, 0.9165], ["Ba", 0.2104, 0.6777, 0.8629], ["Ga", 0.491, 0.8218, 0.72], ["O", 0.1555, 0.5069, 0.65], ["Ga", 0.1503, 0.5449, 0.7212], ["Ba", 0.0049, 0.8106, 0.7306], ["O", 0.9981, 0.5014, 0.9681], ["Ba", 0.0972, 0.2271, 0.758], ["O", 0.6547, 0.3417, 0.6043], ["Ga", 0.4145, 0.0825, 0.723], ["O", 0.3619, 0.3283, 0.6503], ["O", 0.2594, 0.3454, 0.7997], ["Ga", 0.2897, 0.1829, 0.6821], ["O", 0.3359, 0.862, 0.6544], ["O", 0.1912, 0.0471, 0.6536], ["Ba", 0.3696, 0.6178, 0.7825], ["O", 0.1008, 0.6601, 0.7015], ["Ga", 0.0283, 0.5407, 0.6702], ["O", 0.7365, 0.3138, 0.8247], ["Ga", 0.2164, 0.8147, 0.8057], ["O", 0.9818, 0.4806, 0.6018], ["O", 0.6599, 0.3345, 0.9679], ["O", 0.3267, 0.6709, 0.9652], ["Ga", 0.5136, 0.3806, 0.6246], ["O", 0.3805, 0.8144, 0.816], ["Ba", 0.3328, 0.5108, 0.9225], ["O", 0.8448, 0.8342, 0.7788], ["O", 0.5185, 1.0, 0.7098], ["O", 0.5641, 0.5437, 0.7662], ["O", 0.1653, 0.7715, 0.7692], ["O", 0.4936, 0.0011, 0.6038], ["Ga", 0.321, 0.8443, 0.6171], ["O", 0.0413, 0.5982, 0.8129], ["Ga", 0.0156, 0.5784, 0.7749], ["Ga", 0.6484, 0.4847, 0.95], ["O", 0.1731, 0.2345, 0.7018], ["O", 0.8687, 0.3929, 0.6499], ["O", 0.8433, 0.5496, 0.7606], ["O", 0.499, 0.5117, 0.6024], ["O", 0.4951, 0.4938, 0.9653], ["Ga", 0.8281, 0.4952, 0.6225], ["O", 0.8499, 0.1683, 0.6053], ["O", 0.4711, 0.2428, 0.6987], ["O", 0.7567, 0.0234, 0.909], ["O", 0.09, 0.1362, 0.8479], ["O", 0.5799, 0.7846, 0.6911], ["Ga", 0.7806, 0.9027, 0.6914], ["O", 0.3246, 0.1694, 0.9654], ["O", 0.1851, 0.9184, 0.8313], ["O", 0.0051, 0.007, 0.965], ["O", 0.6734, 0.4365, 0.9156], ["Ba", 0.5439, 0.5167, 0.7131], ["Ga", 0.7727, 0.9322, 0.7576], ["Ba", 0.6074, 0.0628, 0.8], ["O", 0.021, 0.0244, 0.6029], ["Ba", 0.9761, 0.6372, 0.9237], ["O", 0.8384, 0.1861, 0.9655], ["Ga", 0.1634, 0.1545, 0.9483], ["Ba", 0.6333, 0.5385, 0.8723], ["Ga", 0.6884, 0.8578, 0.9273], ["Ga", 0.8263, 0.704, 0.6583], ["Ba", 0.4305, 0.6296, 0.6453]]}, "structure_after_r2scan": {"lattice_angstrom": [[9.228, 5.328, 0.0], [-9.228, 5.328, 0.0], [0.0, 0.0, 48.161]], "sites_fractional": [["Si", 0.0003, 0.4979, 0.5682], ["Si", 0.166, 0.8347, 0.5685], ["Si", 0.0065, 0.0031, 0.5681], ["Si", 0.1704, 0.3347, 0.5688], ["Si", 0.3348, 0.669, 0.5683], ["Si", 0.3374, 0.1707, 0.5684], ["Si", 0.5026, 0.5045, 0.5688], ["Si", 0.6723, 0.8384, 0.5705], ["Si", 0.5024, 0.0015, 0.5695], ["Si", 0.6649, 0.3328, 0.5684], ["Si", 0.8365, 0.6654, 0.5704], ["Si", 0.8385, 0.1673, 0.5704], ["C", 0.1662, 0.6667, 0.5558], ["C", 0.3359, 0.0025, 0.5561], ["C", 0.1709, 0.1692, 0.5555], ["C", 0.3351, 0.5022, 0.5561], ["C", 0.5039, 0.8356, 0.5564], ["C", 0.5024, 0.3365, 0.5556], ["C", 0.6709, 0.6703, 0.5571], ["C", 0.8379, 0.0027, 0.5563], ["C", 0.6705, 0.1677, 0.5574], ["C", 0.8334, 0.4986, 0.556], ["C", 0.9998, 0.8335, 0.5562], ["C", 0.0026, 0.3328, 0.5561], ["Si", 0.1663, 0.6664, 0.5167], ["Si", 0.3338, 0.0004, 0.5169], ["Si", 0.1674, 0.167, 0.5165], ["Si", 0.3335, 0.5004, 0.5168], ["Si", 0.5009, 0.8337, 0.5171], ["Si", 0.5004, 0.3339, 0.5165], ["Si", 0.6677, 0.6677, 0.5174], ["Si", 0.8339, 0.0004, 0.517], ["Si", 0.6675, 0.1666, 0.5172], ["Si", 0.833, 0.4998, 0.5168], ["Si", 0.9994, 0.8329, 0.5169], ["Si", 0.0002, 0.3327, 0.5168], ["C", 0.1667, 0.5, 0.5038], ["C", 0.3333, 0.8333, 0.5038], ["C", 0.1667, 1.0, 0.5038], ["C", 0.3333, 0.3333, 0.5038], ["C", 0.5, 0.6667, 0.5038], ["C", 0.5, 0.1667, 0.5038], ["C", 0.6667, 0.5, 0.5038], ["C", 0.8333, 0.8333, 0.5038], ["C", 0.6667, 1.0, 0.5038], ["C", 0.8333, 0.3333, 0.5038], ["C", 0.0, 0.6667, 0.5038], ["C", 0.0, 0.1667, 0.5038], ["Si", 0.1667, 0.5, 0.4645], ["Si", 0.3333, 0.8333, 0.4645], ["Si", 0.1667, 1.0, 0.4645], ["Si", 0.3333, 0.3333, 0.4645], ["Si", 0.5, 0.6667, 0.4645], ["Si", 0.5, 0.1667, 0.4645], ["Si", 0.6667, 0.5, 0.4645], ["Si", 0.8333, 0.8333, 0.4645], ["Si", 0.6667, 1.0, 0.4645], ["Si", 0.8333, 0.3333, 0.4645], ["Si", 0.0, 0.6667, 0.4645], ["Si", 0.0, 0.1667, 0.4645], ["C", 0.1667, 0.6667, 0.4514], ["C", 0.3333, 0.0, 0.4514], ["C", 0.1667, 0.1667, 0.4514], ["C", 0.3333, 0.5, 0.4514], ["C", 0.5, 0.8333, 0.4514], ["C", 0.5, 0.3333, 0.4514], ["C", 0.6667, 0.6667, 0.4514], ["C", 0.8333, 0.0, 0.4514], ["C", 0.6667, 0.1667, 0.4514], ["C", 0.8333, 0.5, 0.4514], ["C", 0.0, 0.8333, 0.4514], ["C", 0.0, 0.3333, 0.4514], ["Si", 0.1667, 0.6667, 0.4122], ["Si", 0.3333, 0.0, 0.4122], ["Si", 0.1667, 0.1667, 0.4122], ["Si", 0.3333, 0.5, 0.4122], ["Si", 0.5, 0.8333, 0.4122], ["Si", 0.5, 0.3333, 0.4122], ["Si", 0.6667, 0.6667, 0.4122], ["Si", 0.8333, 0.0, 0.4122], ["Si", 0.6667, 0.1667, 0.4122], ["Si", 0.8333, 0.5, 0.4122], ["Si", 0.0, 0.8333, 0.4122], ["Si", 0.0, 0.3333, 0.4122], ["C", 1.0, 0.5, 0.3992], ["C", 0.1667, 0.8333, 0.3992], ["C", 0.0, 0.0, 0.3992], ["C", 0.1667, 0.3333, 0.3992], ["C", 0.3333, 0.6667, 0.3992], ["C", 0.3333, 0.1667, 0.3992], ["C", 0.5, 0.5, 0.3992], ["C", 0.6667, 0.8333, 0.3992], ["C", 0.5, 1.0, 0.3992], ["C", 0.6667, 0.3333, 0.3992], ["C", 0.8333, 0.6667, 0.3992], ["C", 0.8333, 0.1667, 0.3992], ["Si", 1.0, 0.5, 0.3599], ["Si", 0.1667, 0.8333, 0.3599], ["Si", 0.0, 0.0, 0.3599], ["Si", 0.1667, 0.3333, 0.3599], ["Si", 0.3333, 0.6667, 0.3599], ["Si", 0.3333, 0.1667, 0.3599], ["Si", 0.5, 0.5, 0.3599], ["Si", 0.6667, 0.8333, 0.3599], ["Si", 0.5, 1.0, 0.3599], ["Si", 0.6667, 0.3333, 0.3599], ["Si", 0.8333, 0.6667, 0.3599], ["Si", 0.8333, 0.1667, 0.3599], ["C", 0.1667, 0.6667, 0.3468], ["C", 0.3333, 0.0, 0.3468], ["C", 0.1667, 0.1667, 0.3468], ["C", 0.3333, 0.5, 0.3468], ["C", 0.5, 0.8333, 0.3468], ["C", 0.5, 0.3333, 0.3468], ["C", 0.6667, 0.6667, 0.3468], ["C", 0.8333, 0.0, 0.3468], ["C", 0.6667, 0.1667, 0.3468], ["C", 0.8333, 0.5, 0.3468], ["C", 0.0, 0.8333, 0.3468], ["C", 0.0, 0.3333, 0.3468], ["H", 0.1667, 0.6667, 0.3246], ["H", 0.3333, 0.0, 0.3246], ["H", 0.1667, 0.1667, 0.3246], ["H", 0.3333, 0.5, 0.3246], ["H", 0.5, 0.8333, 0.3246], ["H", 0.5, 0.3333, 0.3246], ["H", 0.6667, 0.6667, 0.3246], ["H", 0.8333, 0.0, 0.3246], ["H", 0.6667, 0.1667, 0.3246], ["H", 0.8333, 0.5, 0.3246], ["H", 0.0, 0.8333, 0.3246], ["H", 0.0, 0.3333, 0.3246], ["Si", 0.9977, 0.5006, 0.0016], ["Si", 0.162, 0.8307, 0.9996], ["Si", 0.996, 0.997, 0.9992], ["Si", 0.1634, 0.3295, 0.0013], ["Si", 0.33, 0.6651, 0.9994], ["Si", 0.332, 0.1651, 0.9999], ["Si", 0.497, 0.4972, 0.9999], ["Si", 0.6638, 0.8318, 0.9984], ["Si", 0.494, 0.9949, 0.9995], ["Si", 0.6638, 0.3305, 0.0015], ["Si", 0.8281, 0.6622, 0.9992], ["Si", 0.8307, 0.1655, 0.9997], ["C", 0.1653, 0.6665, 0.0134], ["C", 0.3299, 0.9978, 0.0127], ["C", 0.164, 0.1638, 0.0131], ["C", 0.3305, 0.4982, 0.0122], ["C", 0.4975, 0.8306, 0.0125], ["C", 0.4971, 0.3316, 0.0135], ["C", 0.6636, 0.6654, 0.0124], ["C", 0.8305, 0.9985, 0.0121], ["C", 0.6626, 0.1619, 0.0125], ["C", 0.8307, 0.4986, 0.0137], ["C", 0.9952, 0.83, 0.012], ["C", 0.9979, 0.3318, 0.0134], ["Si", 0.1668, 0.6671, 0.0523], ["Si", 0.3327, 0.9995, 0.052], ["Si", 0.1661, 0.1659, 0.0522], ["Si", 0.3331, 0.5, 0.0521], ["Si", 0.4996, 0.8328, 0.0518], ["Si", 0.4993, 0.333, 0.0524], ["Si", 0.6663, 0.6666, 0.0518], ["Si", 0.8327, 0.9995, 0.0517], ["Si", 0.6656, 0.1652, 0.0521], ["Si", 0.8329, 0.5003, 0.0525], ["Si", 0.9989, 0.8324, 0.0518], ["Si", 0.9995, 0.3327, 0.0525], ["C", 0.1667, 0.5, 0.0652], ["C", 0.3333, 0.8333, 0.0652], ["C", 0.1667, 1.0, 0.0652], ["C", 0.3333, 0.3333, 0.0652], ["C", 0.5, 0.6667, 0.0652], ["C", 0.5, 0.1667, 0.0652], ["C", 0.6667, 0.5, 0.0652], ["C", 0.8333, 0.8333, 0.0652], ["C", 0.6667, 1.0, 0.0652], ["C", 0.8333, 0.3333, 0.0652], ["C", 0.0, 0.6667, 0.0652], ["C", 0.0, 0.1667, 0.0652], ["Si", 0.1667, 0.5, 0.1046], ["Si", 0.3333, 0.8333, 0.1046], ["Si", 0.1667, 1.0, 0.1046], ["Si", 0.3333, 0.3333, 0.1046], ["Si", 0.5, 0.6667, 0.1046], ["Si", 0.5, 0.1667, 0.1046], ["Si", 0.6667, 0.5, 0.1046], ["Si", 0.8333, 0.8333, 0.1046], ["Si", 0.6667, 1.0, 0.1046], ["Si", 0.8333, 0.3333, 0.1046], ["Si", 0.0, 0.6667, 0.1046], ["Si", 0.0, 0.1667, 0.1046], ["C", 0.1667, 0.6667, 0.1177], ["C", 0.3333, 0.0, 0.1177], ["C", 0.1667, 0.1667, 0.1177], ["C", 0.3333, 0.5, 0.1177], ["C", 0.5, 0.8333, 0.1177], ["C", 0.5, 0.3333, 0.1177], ["C", 0.6667, 0.6667, 0.1177], ["C", 0.8333, 0.0, 0.1177], ["C", 0.6667, 0.1667, 0.1177], ["C", 0.8333, 0.5, 0.1177], ["C", 0.0, 0.8333, 0.1177], ["C", 0.0, 0.3333, 0.1177], ["Si", 0.1667, 0.6667, 0.1569], ["Si", 0.3333, 0.0, 0.1569], ["Si", 0.1667, 0.1667, 0.1569], ["Si", 0.3333, 0.5, 0.1569], ["Si", 0.5, 0.8333, 0.1569], ["Si", 0.5, 0.3333, 0.1569], ["Si", 0.6667, 0.6667, 0.1569], ["Si", 0.8333, 0.0, 0.1569], ["Si", 0.6667, 0.1667, 0.1569], ["Si", 0.8333, 0.5, 0.1569], ["Si", 0.0, 0.8333, 0.1569], ["Si", 0.0, 0.3333, 0.1569], ["C", 1.0, 0.5, 0.1698], ["C", 0.1667, 0.8333, 0.1698], ["C", 0.0, 0.0, 0.1698], ["C", 0.1667, 0.3333, 0.1698], ["C", 0.3333, 0.6667, 0.1698], ["C", 0.3333, 0.1667, 0.1698], ["C", 0.5, 0.5, 0.1698], ["C", 0.6667, 0.8333, 0.1698], ["C", 0.5, 1.0, 0.1698], ["C", 0.6667, 0.3333, 0.1698], ["C", 0.8333, 0.6667, 0.1698], ["C", 0.8333, 0.1667, 0.1698], ["Si", 1.0, 0.5, 0.2091], ["Si", 0.1667, 0.8333, 0.2091], ["Si", 0.0, 0.0, 0.2091], ["Si", 0.1667, 0.3333, 0.2091], ["Si", 0.3333, 0.6667, 0.2091], ["Si", 0.3333, 0.1667, 0.2091], ["Si", 0.5, 0.5, 0.2091], ["Si", 0.6667, 0.8333, 0.2091], ["Si", 0.5, 1.0, 0.2091], ["Si", 0.6667, 0.3333, 0.2091], ["Si", 0.8333, 0.6667, 0.2091], ["Si", 0.8333, 0.1667, 0.2091], ["C", 0.1667, 0.6667, 0.2222], ["C", 0.3333, 0.0, 0.2222], ["C", 0.1667, 0.1667, 0.2222], ["C", 0.3333, 0.5, 0.2222], ["C", 0.5, 0.8333, 0.2222], ["C", 0.5, 0.3333, 0.2222], ["C", 0.6667, 0.6667, 0.2222], ["C", 0.8333, 0.0, 0.2222], ["C", 0.6667, 0.1667, 0.2222], ["C", 0.8333, 0.5, 0.2222], ["C", 0.0, 0.8333, 0.2222], ["C", 0.0, 0.3333, 0.2222], ["H", 0.1667, 0.6667, 0.2444], ["H", 0.3333, 0.0, 0.2444], ["H", 0.1667, 0.1667, 0.2444], ["H", 0.3333, 0.5, 0.2444], ["H", 0.5, 0.8333, 0.2444], ["H", 0.5, 0.3333, 0.2444], ["H", 0.6667, 0.6667, 0.2444], ["H", 0.8333, 0.0, 0.2444], ["H", 0.6667, 0.1667, 0.2444], ["H", 0.8333, 0.5, 0.2444], ["H", 0.0, 0.8333, 0.2444], ["H", 0.0, 0.3333, 0.2444], ["Ga", 0.8501, 0.4753, 0.8321], ["Ba", 0.49, 0.282, 0.7986], ["O", 0.8344, 0.8658, 0.6522], ["O", 0.0264, 0.1751, 0.645], ["O", 0.6617, 0.8338, 0.9649], ["O", 0.0106, 0.698, 0.6566], ["O", 0.8238, 0.0777, 0.772], ["O", 0.3327, 0.6793, 0.6023], ["Ga", 0.0136, 0.1915, 0.684], ["O", 0.8113, 0.0696, 0.6829], ["O", 0.9094, 0.5853, 0.8643], ["Ba", 0.6426, 0.1663, 0.9286], ["O", 0.7392, 0.5576, 0.8163], ["Ga", 0.8613, 0.9917, 0.623], ["O", 0.4108, 0.2872, 0.8502], ["O", 0.2224, 0.4203, 0.8593], ["Ba", 0.2766, 0.0627, 0.8786], ["O", 0.8786, 0.9475, 0.7249], ["O", 0.089, 0.4483, 0.759], ["Ga", 0.7411, 0.5934, 0.7786], ["O", 0.1532, 0.3189, 0.9659], ["Ga", 0.9992, 0.3429, 0.9513], ["Ga", 0.1874, 0.1681, 0.6256], ["Ga", 0.2399, 0.285, 0.8384], ["O", 0.1811, 0.1862, 0.9132], ["O", 0.0089, 0.3238, 0.7078], ["O", 0.4805, 0.9834, 0.965], ["Ba", 0.759, 0.2106, 0.7317], ["O", 0.1684, 0.8371, 0.6022], ["O", 0.7971, 0.6977, 0.6942], ["Ba", 0.9602, 0.843, 0.8282], ["O", 0.8149, 0.6449, 0.965], ["O", 0.5721, 0.8112, 0.7537], ["O", 0.1619, 0.8234, 0.9655], ["O", 0.4753, 0.1091, 0.7569], ["O", 0.2326, 0.9535, 0.7019], ["O", 0.2823, 0.8041, 0.9117], ["O", 0.6896, 0.8584, 0.6044], ["Ga", 0.3188, 0.8246, 0.9486], ["Ga", 0.0208, 0.3417, 0.6255], ["Ba", 0.6134, 0.0984, 0.6556], ["O", 0.3389, 0.5946, 0.7228], ["O", 0.5998, 0.6784, 0.9094], ["Ga", 0.1856, 0.8675, 0.666], ["O", 0.167, 0.3282, 0.6032], ["Ba", 0.9761, 0.1935, 0.883], ["O", 0.6827, 0.4993, 0.6469], ["O", 0.3454, 0.193, 0.6027], ["O", 0.8449, 0.6486, 0.604], ["O", 0.0309, 0.4051, 0.916], ["Ba", 0.1985, 0.6365, 0.8643], ["Ga", 0.4868, 0.7889, 0.7188], ["O", 0.1423, 0.4776, 0.6523], ["Ga", 0.1418, 0.5034, 0.7217], ["Ba", 0.004, 0.7821, 0.73], ["O", 0.9991, 0.4975, 0.9677], ["Ba", 0.0914, 0.1988, 0.7566], ["O", 0.6528, 0.3329, 0.6037], ["Ga", 0.4105, 0.0497, 0.7216], ["O", 0.365, 0.3166, 0.6505], ["O", 0.2564, 0.3031, 0.7999], ["Ga", 0.2988, 0.1674, 0.6804], ["O", 0.3365, 0.8447, 0.6537], ["O", 0.1975, 0.0353, 0.652], ["Ba", 0.3705, 0.5769, 0.7814], ["O", 0.069, 0.6041, 0.7039], ["Ga", 0.0208, 0.5294, 0.669], ["O", 0.7349, 0.2834, 0.8251], ["Ga", 0.2274, 0.7834, 0.8066], ["O", 0.9817, 0.4739, 0.6024], ["O", 0.6607, 0.3328, 0.9678], ["O", 0.3258, 0.6677, 0.965], ["Ga", 0.5116, 0.3694, 0.6236], ["O", 0.3859, 0.7705, 0.815], ["Ba", 0.3355, 0.4997, 0.9245], ["O", 0.8393, 0.7962, 0.7769], ["O", 0.5164, 0.9682, 0.7091], ["O", 0.5604, 0.5009, 0.7639], ["O", 0.1579, 0.7522, 0.7711], ["O", 0.4949, 0.9975, 0.6037], ["Ga", 0.3247, 0.8377, 0.6162], ["O", 0.0379, 0.5703, 0.8139], ["Ga", 0.0175, 0.5542, 0.7757], ["Ga", 0.6497, 0.4829, 0.9501], ["O", 0.1764, 0.2032, 0.701], ["O", 0.861, 0.3784, 0.6503], ["O", 0.8447, 0.517, 0.7604], ["O", 0.4987, 0.5049, 0.6027], ["O", 0.4962, 0.4914, 0.9655], ["Ga", 0.8236, 0.4806, 0.6218], ["O", 0.8531, 0.1654, 0.6055], ["O", 0.4755, 0.213, 0.6971], ["O", 0.7448, 0.0087, 0.9092], ["O", 0.0909, 0.096, 0.8489], ["O", 0.5787, 0.7549, 0.69], ["Ga", 0.7786, 0.878, 0.6905], ["O", 0.3267, 0.1681, 0.9659], ["O", 0.2103, 0.8905, 0.8335], ["O", 0.0018, 0.0029, 0.9653], ["O", 0.6744, 0.4329, 0.9157], ["Ba", 0.5472, 0.4933, 0.7104], ["Ga", 0.7692, 0.8983, 0.7568], ["Ba", 0.6092, 0.0281, 0.8018], ["O", 0.0216, 0.0172, 0.6026], ["Ba", 0.9759, 0.6311, 0.9244], ["O", 0.8382, 0.1832, 0.9654], ["Ga", 0.1636, 0.1469, 0.9494], ["Ba", 0.6236, 0.5189, 0.8716], ["Ga", 0.6819, 0.8454, 0.928], ["Ga", 0.8271, 0.6893, 0.6566], ["Ba", 0.4168, 0.6082, 0.6456]]}, "definitions": "The barrier for holes is the channel's valence edge less the insulator's, and that for electrons is the insulator's conduction edge less the channel's. By our own rule, the glass's valence edge passes over one filled level for every 20 anions, which in oxides usually puts it 0.2 to 0.7 eV under the highest, and with nitrogen can put it further. Its conduction edge passes over up to as many empty levels that are spread over fewer than ten atoms.", "run_times": ["r²SCAN and HSE06 on the channel's crystal (8 atoms): 8 s on 16 vCPUs (Intel Xeon).", "melt, quench and vibrations of the glass with PET-MAD, 6 runs (108 atoms): 1,372 to 1,955 s each on 4 vCPUs (AMD EPYC).", "r²SCAN relaxation of the glass in the DFT code, 6 runs (108 atoms): 368 to 705 s each on 16 vCPUs (Intel Xeon).", "levels of the glass in the DFT code, once with HSE06 and twice with dielectric-dependent PBE0, 6 runs (108 atoms): 578 to 1,204 s each on 16 vCPUs (Intel Xeon).", "melt and quench of the insulator on the channel with PET-MAD, 10 runs (279 atoms): 1,288 to 1,830 s each on 16 vCPUs (AMD EPYC).", "r²SCAN relaxation of the stack in the DFT code, 10 runs (375 atoms): 251 to 563 s each on 16 vCPUs (Intel Xeon)."]}